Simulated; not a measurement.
{"formula": "YMn4Ga4Al4", "space_group": "I4/mmm", "property": "Bader charges", "method": {"name": "r²SCAN, with Bader's analysis of the density", "program": "our DFT code", "known_error": "In our tests on over 100 crystals, our DFT code's and VASP's mean charges of an element differed by 0.01 e in the median, and by about 0.3 e at most, in perchlorates, where our DFT code's match a calculation with all the electrons."}, "notes": ["A Bader charge is not an oxidation state: in a salt it's usually smaller, and in an alloy it also counts how the atoms share the space.", "Our own script averages the atoms' charges, and gives any maximum of the density on a bond between two like atoms of a non-metal or metalloid to those atoms.", "Electrons between the atoms, as in an electride, count as an atom's unless the density has a maximum there.", "The remaining notes are on the crystal's structure and ground state.", "r²SCAN can give a metal moments that are too large, or that the real one lacks, and can choose the wrong order."], "values": {"mean_charges_e": {"Y": 1.58, "Mn": -0.48, "Ga": -0.58, "Al": 0.66}, "mean_basin_volumes_Å3": {"Y": 15.5, "Mn": 15.7, "Ga": 18.4, "Al": 12.7}}, "structure": {"cell": {"a": 8.758, "c": 5.28}, "sites": [["Y", "2a", 0, 0, 0], ["Mn", "8f", 0.25, 0.25, 0.25], ["Ga", "8i", 0.3374, 0, 0], ["Al", "8j", 0.2718, 0.5, 0]], "relaxed_in": "r²SCAN", "starting_structure": "a calculated one, made by putting other elements into a structure from the Materials Project or the Crystallography Open Database and relaxing it with the learned potential PET-OMat"}, "ground_state": {"method": "r²SCAN", "program": "our DFT code", "energy_above_hull_meV_per_atom": 53, "magnetic_order": "ferromagnetic"}, "run_times": {"this_property": ["Our DFT code, r²SCAN single point with Bader charges (13 atoms, 648 k-points, spin-polarised): 38 s on 16 vCPUs (AMD EPYC)."]}}